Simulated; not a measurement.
{"material": "amorphous Dy₀.₇Al₀.₃O₁.₅ on 4H-SiC", "family": "amorphous insulators on GaN and silicon carbide", "design": {"channel": "4H-SiC", "host": "Dy", "guest": "Al", "share": 0.3, "nitrogen": 0}, "what": "one periodic stack of amorphous Dy₀.₇Al₀.₃O₁.₅ and 4H-SiC(0001), with two interfaces", "formula": "Al12Dy28C120H24O72Si120", "method": "Quenched from the melt with the learned potential PET-MAD, and partly relaxed in r²SCAN (our DFT code) with the channel's inner planes held. The barriers use this stack's line-up, HSE06 edges for the channel, and dielectric-dependent PBE0 edges for the vibrating glass. The channel is two mirrored halves, whose backs are capped with hydrogen and face each other across a gap.", "check_against_measurements": {"summary": "Barriers for holes were compared with 18 photoemission values from three groups, mostly of simple oxides on GaN. A change of insulator within one group's values was 0.63 eV off, against 1.03 eV for predicting no change, but among the metal oxides alone it was hardly better than predicting no change. Barriers for electrons failed the same check (1.6 eV off, no better than no change), and oxynitrides, the interface's own dipole and the other properties are unchecked.", "properties": {"barrier for holes": {"bar": "missed, with an error in a change of 0.63 eV, where 0.5 was allowed and predicting no change gives 1.03", "least_change_taken_as_resolved": "0.65 eV"}}, "failed": {"barrier for electrons": "an error in a change of 1.63 eV, against a bar of 0.50 and 1.60 for predicting no change"}}, "known_limit": "Against 12 measured cases on GaN and SiC, ten of this method's conduction edges were within about 0.8 eV, as often high as low. MgO's was about 3 eV too low, and that of an oxide of Al and Ti 1.5 eV too high. So a change in the barrier for electrons between insulators was no better than predicting none. Where our DFT code holds a lanthanide's 4f shell in the core, it uses pslibrary's PAW files with an added f projector. That projector was set by agreement with VASP, so a repeat in VASP isn't wholly independent.", "caveats": ["The learned potential treated Dy as Y. DFT has Dy with its 4f shell in the core, so the edges leave out any 4f levels.", "By our own rule, a cell is partly crystallised if its cations' strongest Bragg peak is over half a perfect crystal's. Glassy ones have 0.15 to 0.4 of it, and some lie between.", "The hybrid's gaps of these glasses can miss those of real films by about 2 eV either way. Silica's is 9.9 eV against a measured 8.9 (Afanas'ev and Stesmans, 2000), and MgO's barriers on GaN are 2.3 eV for holes and 0.1 for electrons, against a measured 1.2 and 2.8 (Supardan and colleagues, 2019)."], "quench_ps": 13.8, "partly_crystallised": false, "strongest_bragg_peak_of_the_cations": 0.268, "barriers_ev": {"electrons": 0.43, "holes": 2.46}, "r2scan_gap_at_one_k_point_ev": 2.818, "largest_force_left_ev_angstrom": 0.261, "structure_from_learned_potential": {"lattice_angstrom": [[9.228, 5.328, 0.0], [-9.228, 5.328, 0.0], [0.0, 0.0, 44.922]], "sites_fractional": [["Si", 0.9995, 0.5047, 0.6135], ["Si", 0.1639, 0.8334, 0.6105], ["Si", 0.0066, 0.0079, 0.6098], ["Si", 0.1679, 0.3376, 0.6099], ["Si", 0.3392, 0.6739, 0.6097], ["Si", 0.3339, 0.1708, 0.6094], ["Si", 0.5034, 0.504, 0.6092], ["Si", 0.6704, 0.8363, 0.6094], ["Si", 0.5031, 0.0018, 0.6104], ["Si", 0.664, 0.3362, 0.6104], ["Si", 0.8308, 0.6688, 0.6089], ["Si", 0.8364, 0.17, 0.6117], ["C", 0.1677, 0.6685, 0.5972], ["C", 0.3343, 0.0019, 0.5973], ["C", 0.1703, 0.1726, 0.5952], ["C", 0.3351, 0.5041, 0.5965], ["C", 0.5045, 0.8384, 0.5956], ["C", 0.4995, 0.3355, 0.5956], ["C", 0.6665, 0.6698, 0.5948], ["C", 0.8367, 0.004, 0.5966], ["C", 0.6686, 0.17, 0.5972], ["C", 0.8331, 0.5014, 0.5968], ["C", 0.0003, 0.8366, 0.5962], ["C", 0.0007, 0.3379, 0.5976], ["Si", 0.1663, 0.6664, 0.5546], ["Si", 0.3335, 0.0001, 0.5544], ["Si", 0.1673, 0.1678, 0.5536], ["Si", 0.3334, 0.5006, 0.5541], ["Si", 0.5008, 0.8343, 0.5538], ["Si", 0.4999, 0.3336, 0.5537], ["Si", 0.6665, 0.6672, 0.5534], ["Si", 0.8339, 0.0008, 0.5543], ["Si", 0.6672, 0.1672, 0.5545], ["Si", 0.8335, 0.4998, 0.5545], ["Si", 0.0, 0.8339, 0.5541], ["Si", 0.9998, 0.3344, 0.5548], ["C", 0.1667, 0.5, 0.5401], ["C", 0.3333, 0.8333, 0.5401], ["C", 0.1667, 1.0, 0.5401], ["C", 0.3333, 0.3333, 0.5401], ["C", 0.5, 0.6667, 0.5401], ["C", 0.5, 0.1667, 0.5401], ["C", 0.6667, 0.5, 0.5401], ["C", 0.8333, 0.8333, 0.5401], ["C", 0.6667, 1.0, 0.5401], ["C", 0.8333, 0.3333, 0.5401], ["C", 0.0, 0.6667, 0.5401], ["C", 0.0, 0.1667, 0.5401], ["Si", 0.1667, 0.5, 0.4979], ["Si", 0.3333, 0.8333, 0.4979], ["Si", 0.1667, 1.0, 0.4979], ["Si", 0.3333, 0.3333, 0.4979], ["Si", 0.5, 0.6667, 0.4979], ["Si", 0.5, 0.1667, 0.4979], ["Si", 0.6667, 0.5, 0.4979], ["Si", 0.8333, 0.8333, 0.4979], ["Si", 0.6667, 1.0, 0.4979], ["Si", 0.8333, 0.3333, 0.4979], ["Si", 0.0, 0.6667, 0.4979], ["Si", 0.0, 0.1667, 0.4979], ["C", 0.1667, 0.6667, 0.4839], ["C", 0.3333, 0.0, 0.4839], ["C", 0.1667, 0.1667, 0.4839], ["C", 0.3333, 0.5, 0.4839], ["C", 0.5, 0.8333, 0.4839], ["C", 0.5, 0.3333, 0.4839], ["C", 0.6667, 0.6667, 0.4839], ["C", 0.8333, 0.0, 0.4839], ["C", 0.6667, 0.1667, 0.4839], ["C", 0.8333, 0.5, 0.4839], ["C", 0.0, 0.8333, 0.4839], ["C", 0.0, 0.3333, 0.4839], ["Si", 0.1667, 0.6667, 0.4419], ["Si", 0.3333, 0.0, 0.4419], ["Si", 0.1667, 0.1667, 0.4419], ["Si", 0.3333, 0.5, 0.4419], ["Si", 0.5, 0.8333, 0.4419], ["Si", 0.5, 0.3333, 0.4419], ["Si", 0.6667, 0.6667, 0.4419], ["Si", 0.8333, 0.0, 0.4419], ["Si", 0.6667, 0.1667, 0.4419], ["Si", 0.8333, 0.5, 0.4419], ["Si", 0.0, 0.8333, 0.4419], ["Si", 0.0, 0.3333, 0.4419], ["C", 1.0, 0.5, 0.428], ["C", 0.1667, 0.8333, 0.428], ["C", 0.0, 0.0, 0.428], ["C", 0.1667, 0.3333, 0.428], ["C", 0.3333, 0.6667, 0.428], ["C", 0.3333, 0.1667, 0.428], ["C", 0.5, 0.5, 0.428], ["C", 0.6667, 0.8333, 0.428], ["C", 0.5, 1.0, 0.428], ["C", 0.6667, 0.3333, 0.428], ["C", 0.8333, 0.6667, 0.428], ["C", 0.8333, 0.1667, 0.428], ["Si", 1.0, 0.5, 0.3858], ["Si", 0.1667, 0.8333, 0.3858], ["Si", 0.0, 0.0, 0.3858], ["Si", 0.1667, 0.3333, 0.3858], ["Si", 0.3333, 0.6667, 0.3858], ["Si", 0.3333, 0.1667, 0.3858], ["Si", 0.5, 0.5, 0.3858], ["Si", 0.6667, 0.8333, 0.3858], ["Si", 0.5, 1.0, 0.3858], ["Si", 0.6667, 0.3333, 0.3858], ["Si", 0.8333, 0.6667, 0.3858], ["Si", 0.8333, 0.1667, 0.3858], ["C", 0.1667, 0.6667, 0.3718], ["C", 0.3333, 0.0, 0.3718], ["C", 0.1667, 0.1667, 0.3718], ["C", 0.3333, 0.5, 0.3718], ["C", 0.5, 0.8333, 0.3718], ["C", 0.5, 0.3333, 0.3718], ["C", 0.6667, 0.6667, 0.3718], ["C", 0.8333, 0.0, 0.3718], ["C", 0.6667, 0.1667, 0.3718], ["C", 0.8333, 0.5, 0.3718], ["C", 0.0, 0.8333, 0.3718], ["C", 0.0, 0.3333, 0.3718], ["H", 0.1667, 0.6667, 0.348], ["H", 0.3333, 0.0, 0.348], ["H", 0.1667, 0.1667, 0.348], ["H", 0.3333, 0.5, 0.348], ["H", 0.5, 0.8333, 0.348], ["H", 0.5, 0.3333, 0.348], ["H", 0.6667, 0.6667, 0.348], ["H", 0.8333, 0.0, 0.348], ["H", 0.6667, 0.1667, 0.348], ["H", 0.8333, 0.5, 0.348], ["H", 0.0, 0.8333, 0.348], ["H", 0.0, 0.3333, 0.348], ["Si", 0.9989, 0.5016, 0.9999], ["Si", 0.168, 0.8354, 0.0022], ["Si", 0.9997, 0.0008, 0.9986], ["Si", 0.1601, 0.3295, 0.0005], ["Si", 0.3288, 0.6628, 0.9997], ["Si", 0.3291, 0.167, 0.9994], ["Si", 0.4964, 0.498, 0.9989], ["Si", 0.6677, 0.8378, 0.9995], ["Si", 0.4986, 0.0024, 0.999], ["Si", 0.6632, 0.3341, 0.002], ["Si", 0.8343, 0.6681, 0.9992], ["Si", 0.8247, 0.1661, 0.9988], ["C", 0.1647, 0.6658, 0.0145], ["C", 0.3343, 0.0026, 0.0137], ["C", 0.164, 0.1655, 0.0142], ["C", 0.3303, 0.4975, 0.0136], ["C", 0.4977, 0.8343, 0.0129], ["C", 0.4963, 0.3333, 0.0142], ["C", 0.6659, 0.6672, 0.0122], ["C", 0.8335, 0.0038, 0.0132], ["C", 0.6622, 0.166, 0.0142], ["C", 0.8323, 0.5016, 0.0139], ["C", 0.9983, 0.8335, 0.0139], ["C", 0.9937, 0.3325, 0.0131], ["Si", 0.1663, 0.6661, 0.0563], ["Si", 0.3341, 0.0008, 0.0561], ["Si", 0.1662, 0.1663, 0.056], ["Si", 0.3331, 0.4995, 0.0558], ["Si", 0.4996, 0.8338, 0.0555], ["Si", 0.4988, 0.3333, 0.0561], ["Si", 0.6667, 0.6667, 0.0554], ["Si", 0.8337, 0.0012, 0.0555], ["Si", 0.6658, 0.1659, 0.0563], ["Si", 0.8336, 0.5008, 0.0562], ["Si", 0.9992, 0.8333, 0.056], ["Si", 0.9986, 0.3329, 0.0558], ["C", 0.1667, 0.5, 0.0699], ["C", 0.3333, 0.8333, 0.0699], ["C", 0.1667, 1.0, 0.0699], ["C", 0.3333, 0.3333, 0.0699], ["C", 0.5, 0.6667, 0.0699], ["C", 0.5, 0.1667, 0.0699], ["C", 0.6667, 0.5, 0.0699], ["C", 0.8333, 0.8333, 0.0699], ["C", 0.6667, 1.0, 0.0699], ["C", 0.8333, 0.3333, 0.0699], ["C", 0.0, 0.6667, 0.0699], ["C", 0.0, 0.1667, 0.0699], ["Si", 0.1667, 0.5, 0.1121], ["Si", 0.3333, 0.8333, 0.1121], ["Si", 0.1667, 1.0, 0.1121], ["Si", 0.3333, 0.3333, 0.1121], ["Si", 0.5, 0.6667, 0.1121], ["Si", 0.5, 0.1667, 0.1121], ["Si", 0.6667, 0.5, 0.1121], ["Si", 0.8333, 0.8333, 0.1121], ["Si", 0.6667, 1.0, 0.1121], ["Si", 0.8333, 0.3333, 0.1121], ["Si", 0.0, 0.6667, 0.1121], ["Si", 0.0, 0.1667, 0.1121], ["C", 0.1667, 0.6667, 0.1261], ["C", 0.3333, 0.0, 0.1261], ["C", 0.1667, 0.1667, 0.1261], ["C", 0.3333, 0.5, 0.1261], ["C", 0.5, 0.8333, 0.1261], ["C", 0.5, 0.3333, 0.1261], ["C", 0.6667, 0.6667, 0.1261], ["C", 0.8333, 0.0, 0.1261], ["C", 0.6667, 0.1667, 0.1261], ["C", 0.8333, 0.5, 0.1261], ["C", 0.0, 0.8333, 0.1261], ["C", 0.0, 0.3333, 0.1261], ["Si", 0.1667, 0.6667, 0.1682], ["Si", 0.3333, 0.0, 0.1682], ["Si", 0.1667, 0.1667, 0.1682], ["Si", 0.3333, 0.5, 0.1682], ["Si", 0.5, 0.8333, 0.1682], ["Si", 0.5, 0.3333, 0.1682], ["Si", 0.6667, 0.6667, 0.1682], ["Si", 0.8333, 0.0, 0.1682], ["Si", 0.6667, 0.1667, 0.1682], ["Si", 0.8333, 0.5, 0.1682], ["Si", 0.0, 0.8333, 0.1682], ["Si", 0.0, 0.3333, 0.1682], ["C", 1.0, 0.5, 0.182], ["C", 0.1667, 0.8333, 0.182], ["C", 0.0, 0.0, 0.182], ["C", 0.1667, 0.3333, 0.182], ["C", 0.3333, 0.6667, 0.182], ["C", 0.3333, 0.1667, 0.182], ["C", 0.5, 0.5, 0.182], ["C", 0.6667, 0.8333, 0.182], ["C", 0.5, 1.0, 0.182], ["C", 0.6667, 0.3333, 0.182], ["C", 0.8333, 0.6667, 0.182], ["C", 0.8333, 0.1667, 0.182], ["Si", 1.0, 0.5, 0.2242], ["Si", 0.1667, 0.8333, 0.2242], ["Si", 0.0, 0.0, 0.2242], ["Si", 0.1667, 0.3333, 0.2242], ["Si", 0.3333, 0.6667, 0.2242], ["Si", 0.3333, 0.1667, 0.2242], ["Si", 0.5, 0.5, 0.2242], ["Si", 0.6667, 0.8333, 0.2242], ["Si", 0.5, 1.0, 0.2242], ["Si", 0.6667, 0.3333, 0.2242], ["Si", 0.8333, 0.6667, 0.2242], ["Si", 0.8333, 0.1667, 0.2242], ["C", 0.1667, 0.6667, 0.2382], ["C", 0.3333, 0.0, 0.2382], ["C", 0.1667, 0.1667, 0.2382], ["C", 0.3333, 0.5, 0.2382], ["C", 0.5, 0.8333, 0.2382], ["C", 0.5, 0.3333, 0.2382], ["C", 0.6667, 0.6667, 0.2382], ["C", 0.8333, 0.0, 0.2382], ["C", 0.6667, 0.1667, 0.2382], ["C", 0.8333, 0.5, 0.2382], ["C", 0.0, 0.8333, 0.2382], ["C", 0.0, 0.3333, 0.2382], ["H", 0.1667, 0.6667, 0.2621], ["H", 0.3333, 0.0, 0.2621], ["H", 0.1667, 0.1667, 0.2621], ["H", 0.3333, 0.5, 0.2621], ["H", 0.5, 0.8333, 0.2621], ["H", 0.5, 0.3333, 0.2621], ["H", 0.6667, 0.6667, 0.2621], ["H", 0.8333, 0.0, 0.2621], ["H", 0.6667, 0.1667, 0.2621], ["H", 0.8333, 0.5, 0.2621], ["H", 0.0, 0.8333, 0.2621], ["H", 0.0, 0.3333, 0.2621], ["O", 0.6281, 0.7764, 0.9081], ["O", 0.1467, 0.8742, 0.7106], ["O", 0.8349, 0.1658, 0.6482], ["Dy", 0.6428, 0.6722, 0.8698], ["O", 0.5075, 0.2078, 0.7963], ["O", 0.9739, 0.4819, 0.8632], ["O", 0.6619, 0.3325, 0.9654], ["Dy", 0.3203, 0.9751, 0.6781], ["O", 0.3091, 0.4065, 0.7835], ["O", 0.891, 0.8572, 0.881], ["O", 0.3761, 0.8707, 0.9004], ["O", 0.5859, 0.741, 0.7638], ["Dy", 0.0451, 0.0762, 0.8634], ["O", 0.4348, 0.0105, 0.8408], ["O", 0.1689, 0.8328, 0.9656], ["O", 0.7141, 0.2169, 0.7314], ["O", 0.8157, 0.6686, 0.6449], ["O", 0.3651, 0.6909, 0.6459], ["O", 0.5195, 0.5071, 0.6456], ["Dy", 0.055, 0.5507, 0.8113], ["O", 0.9988, 0.9936, 0.9627], ["Dy", 0.3036, 0.3269, 0.9321], ["Dy", 0.6549, 0.4432, 0.8084], ["O", 0.5046, 0.9908, 0.6476], ["O", 0.9962, 0.5166, 0.6496], ["Dy", 0.2257, 0.7586, 0.7407], ["Al", 0.2299, 0.49, 0.763], ["O", 0.7895, 0.3258, 0.9141], ["O", 0.8806, 0.6219, 0.819], ["Al", 0.3744, 0.8539, 0.8614], ["Al", 0.6775, 0.6646, 0.6704], ["O", 0.7057, 0.0081, 0.79], ["Dy", 0.9179, 0.185, 0.7747], ["O", 0.3236, 0.6562, 0.9638], ["Al", 0.5087, 0.3556, 0.6722], ["O", 0.8503, 0.6629, 0.961], ["Dy", 0.8684, 0.0037, 0.6814], ["O", 0.8369, 0.7935, 0.695], ["Al", 0.6453, 0.1946, 0.9407], ["O", 0.5341, 0.6836, 0.6906], ["O", 0.0921, 0.1186, 0.6992], ["Dy", 0.2073, 0.5563, 0.8741], ["Dy", 0.4627, 0.1909, 0.7469], ["O", 0.5064, 0.0161, 0.9604], ["Dy", 0.8391, 0.4321, 0.7478], ["O", 0.8199, 0.3461, 0.7962], ["Dy", 0.292, 0.5234, 0.6809], ["O", 0.4352, 0.7255, 0.8561], ["O", 0.0065, 0.5827, 0.7195], ["Dy", 0.539, 0.5625, 0.731], ["O", 0.5121, 0.4792, 0.8366], ["O", 0.7994, 0.1701, 0.9618], ["O", 0.043, 0.414, 0.7646], ["Al", 0.2109, 0.306, 0.8158], ["O", 0.1749, 0.3369, 0.6469], ["O", 0.2375, 0.0995, 0.7633], ["O", 0.0027, 0.5162, 0.9625], ["Dy", 0.6938, 0.2023, 0.6796], ["Dy", 0.2764, 0.019, 0.8061], ["Al", 0.7274, 0.85, 0.7891], ["O", 0.6497, 0.5068, 0.6937], ["O", 0.2679, 0.1988, 0.8351], ["Dy", 0.483, 0.8061, 0.9355], ["O", 0.3745, 0.8157, 0.6984], ["O", 0.6553, 0.9863, 0.692], ["O", 0.1045, 0.7841, 0.7811], ["O", 0.2329, 0.1298, 0.897], ["Dy", 0.6593, 0.4816, 0.9314], ["O", 0.0227, 0.179, 0.8155], ["Dy", 0.9923, 0.7265, 0.8685], ["O", 0.3314, 0.1776, 0.6471], ["Dy", 0.0413, 0.971, 0.737], ["O", 0.3213, 0.1629, 0.9631], ["O", 0.7734, 0.5534, 0.8865], ["O", 0.0316, 0.0376, 0.6456], ["Dy", 0.9844, 0.3151, 0.931], ["Al", 0.1962, 0.2035, 0.6679], ["Dy", 0.9738, 0.6838, 0.6802], ["O", 0.0765, 0.7454, 0.9126], ["O", 0.942, 0.1293, 0.9021], ["Al", 0.7991, 0.4022, 0.8784], ["O", 0.1937, 0.7367, 0.8476], ["Al", 0.515, 0.8322, 0.671], ["O", 0.1927, 0.4241, 0.9088], ["Dy", 0.848, 0.9256, 0.926], ["O", 0.4241, 0.9718, 0.7549], ["O", 0.5121, 0.1959, 0.9153], ["Dy", 0.4444, 0.2696, 0.87], ["Dy", 0.4371, 0.6272, 0.8127], ["O", 0.3081, 0.5429, 0.7289], ["O", 0.637, 0.4497, 0.7583], ["O", 0.0639, 0.9107, 0.8321], ["Dy", 0.2915, 0.998, 0.9275], ["O", 0.6395, 0.3275, 0.6469], ["O", 0.6637, 0.3066, 0.8517], ["Dy", 0.6098, 0.9537, 0.7391], ["O", 0.4868, 0.448, 0.8998], ["O", 0.3522, 0.3543, 0.6898], ["Al", 0.9698, 0.7938, 0.8023], ["O", 0.8915, 0.864, 0.7785], ["O", 0.863, 0.0399, 0.7368], ["Al", 0.0231, 0.6819, 0.9481], ["O", 0.4865, 0.1941, 0.6956], ["O", 0.2092, 0.4583, 0.8327], ["O", 0.6735, 0.8513, 0.9634], ["O", 0.2724, 0.6486, 0.7836], ["O", 0.1535, 0.832, 0.6469], ["O", 0.6767, 0.7635, 0.823], ["Dy", 0.6414, 0.1417, 0.8184], ["O", 0.1436, 0.3187, 0.9645], ["O", 0.4957, 0.4861, 0.9622], ["O", 0.6702, 0.8293, 0.6465]]}, "structure_after_r2scan": {"lattice_angstrom": [[9.228, 5.328, 0.0], [-9.228, 5.328, 0.0], [0.0, 0.0, 44.922]], "sites_fractional": [["Si", 0.0001, 0.5025, 0.6129], ["Si", 0.1645, 0.8316, 0.6103], ["Si", 0.0066, 0.0054, 0.6105], ["Si", 0.1677, 0.3349, 0.6105], ["Si", 0.3393, 0.6702, 0.6089], ["Si", 0.3339, 0.1689, 0.61], ["Si", 0.5025, 0.5011, 0.6101], ["Si", 0.6697, 0.8327, 0.6095], ["Si", 0.5021, 0.9986, 0.6101], ["Si", 0.6636, 0.3327, 0.6109], ["Si", 0.8289, 0.6641, 0.6092], ["Si", 0.8362, 0.1669, 0.6121], ["C", 0.1686, 0.6671, 0.5969], ["C", 0.3342, 0.0008, 0.5974], ["C", 0.17, 0.1702, 0.5957], ["C", 0.3347, 0.5004, 0.5965], ["C", 0.5045, 0.836, 0.5953], ["C", 0.4995, 0.3335, 0.5961], ["C", 0.6655, 0.6665, 0.5952], ["C", 0.8365, 0.0011, 0.597], ["C", 0.6684, 0.1673, 0.5974], ["C", 0.8325, 0.4984, 0.5968], ["C", 0.9992, 0.8336, 0.5966], ["C", 0.0009, 0.3351, 0.5978], ["Si", 0.1665, 0.6662, 0.5545], ["Si", 0.3335, 0.0002, 0.5544], ["Si", 0.1673, 0.1675, 0.5539], ["Si", 0.3333, 0.4996, 0.5542], ["Si", 0.5011, 0.8341, 0.5537], ["Si", 0.4998, 0.3334, 0.5541], ["Si", 0.6661, 0.6665, 0.5536], ["Si", 0.834, 0.0002, 0.5545], ["Si", 0.6673, 0.1669, 0.5547], ["Si", 0.8332, 0.4991, 0.5545], ["Si", 0.9996, 0.8333, 0.5543], ["Si", 0.9999, 0.3338, 0.5549], ["C", 0.1667, 0.5, 0.5401], ["C", 0.3333, 0.8333, 0.5401], ["C", 0.1667, 1.0, 0.5401], ["C", 0.3333, 0.3333, 0.5401], ["C", 0.5, 0.6667, 0.5401], ["C", 0.5, 0.1667, 0.5401], ["C", 0.6667, 0.5, 0.5401], ["C", 0.8333, 0.8333, 0.5401], ["C", 0.6667, 1.0, 0.5401], ["C", 0.8333, 0.3333, 0.5401], ["C", 0.0, 0.6667, 0.5401], ["C", 0.0, 0.1667, 0.5401], ["Si", 0.1667, 0.5, 0.4979], ["Si", 0.3333, 0.8333, 0.4979], ["Si", 0.1667, 1.0, 0.4979], ["Si", 0.3333, 0.3333, 0.4979], ["Si", 0.5, 0.6667, 0.4979], ["Si", 0.5, 0.1667, 0.4979], ["Si", 0.6667, 0.5, 0.4979], ["Si", 0.8333, 0.8333, 0.4979], ["Si", 0.6667, 1.0, 0.4979], ["Si", 0.8333, 0.3333, 0.4979], ["Si", 0.0, 0.6667, 0.4979], ["Si", 0.0, 0.1667, 0.4979], ["C", 0.1667, 0.6667, 0.4839], ["C", 0.3333, 0.0, 0.4839], ["C", 0.1667, 0.1667, 0.4839], ["C", 0.3333, 0.5, 0.4839], ["C", 0.5, 0.8333, 0.4839], ["C", 0.5, 0.3333, 0.4839], ["C", 0.6667, 0.6667, 0.4839], ["C", 0.8333, 0.0, 0.4839], ["C", 0.6667, 0.1667, 0.4839], ["C", 0.8333, 0.5, 0.4839], ["C", 0.0, 0.8333, 0.4839], ["C", 0.0, 0.3333, 0.4839], ["Si", 0.1667, 0.6667, 0.4419], ["Si", 0.3333, 0.0, 0.4419], ["Si", 0.1667, 0.1667, 0.4419], ["Si", 0.3333, 0.5, 0.4419], ["Si", 0.5, 0.8333, 0.4419], ["Si", 0.5, 0.3333, 0.4419], ["Si", 0.6667, 0.6667, 0.4419], ["Si", 0.8333, 0.0, 0.4419], ["Si", 0.6667, 0.1667, 0.4419], ["Si", 0.8333, 0.5, 0.4419], ["Si", 0.0, 0.8333, 0.4419], ["Si", 0.0, 0.3333, 0.4419], ["C", 1.0, 0.5, 0.428], ["C", 0.1667, 0.8333, 0.428], ["C", 0.0, 0.0, 0.428], ["C", 0.1667, 0.3333, 0.428], ["C", 0.3333, 0.6667, 0.428], ["C", 0.3333, 0.1667, 0.428], ["C", 0.5, 0.5, 0.428], ["C", 0.6667, 0.8333, 0.428], ["C", 0.5, 1.0, 0.428], ["C", 0.6667, 0.3333, 0.428], ["C", 0.8333, 0.6667, 0.428], ["C", 0.8333, 0.1667, 0.428], ["Si", 1.0, 0.5, 0.3858], ["Si", 0.1667, 0.8333, 0.3858], ["Si", 0.0, 0.0, 0.3858], ["Si", 0.1667, 0.3333, 0.3858], ["Si", 0.3333, 0.6667, 0.3858], ["Si", 0.3333, 0.1667, 0.3858], ["Si", 0.5, 0.5, 0.3858], ["Si", 0.6667, 0.8333, 0.3858], ["Si", 0.5, 1.0, 0.3858], ["Si", 0.6667, 0.3333, 0.3858], ["Si", 0.8333, 0.6667, 0.3858], ["Si", 0.8333, 0.1667, 0.3858], ["C", 0.1667, 0.6667, 0.3718], ["C", 0.3333, 0.0, 0.3718], ["C", 0.1667, 0.1667, 0.3718], ["C", 0.3333, 0.5, 0.3718], ["C", 0.5, 0.8333, 0.3718], ["C", 0.5, 0.3333, 0.3718], ["C", 0.6667, 0.6667, 0.3718], ["C", 0.8333, 0.0, 0.3718], ["C", 0.6667, 0.1667, 0.3718], ["C", 0.8333, 0.5, 0.3718], ["C", 0.0, 0.8333, 0.3718], ["C", 0.0, 0.3333, 0.3718], ["H", 0.1667, 0.6667, 0.348], ["H", 0.3333, 0.0, 0.348], ["H", 0.1667, 0.1667, 0.348], ["H", 0.3333, 0.5, 0.348], ["H", 0.5, 0.8333, 0.348], ["H", 0.5, 0.3333, 0.348], ["H", 0.6667, 0.6667, 0.348], ["H", 0.8333, 0.0, 0.348], ["H", 0.6667, 0.1667, 0.348], ["H", 0.8333, 0.5, 0.348], ["H", 0.0, 0.8333, 0.348], ["H", 0.0, 0.3333, 0.348], ["Si", 0.9994, 0.4988, 0.9997], ["Si", 0.1679, 0.833, 0.002], ["Si", 0.9985, 0.004, 0.9979], ["Si", 0.1623, 0.3305, 0.9993], ["Si", 0.3319, 0.6645, 0.9991], ["Si", 0.329, 0.1608, 0.9996], ["Si", 0.493, 0.4932, 0.9987], ["Si", 0.6697, 0.8361, 0.9988], ["Si", 0.5, 0.9998, 0.9989], ["Si", 0.6651, 0.3327, 0.0013], ["Si", 0.8332, 0.6649, 0.9998], ["Si", 0.8242, 0.1649, 0.0007], ["C", 0.1661, 0.6647, 0.0143], ["C", 0.3342, 0.9985, 0.014], ["C", 0.1652, 0.1657, 0.0136], ["C", 0.3303, 0.4976, 0.0133], ["C", 0.5005, 0.8333, 0.0127], ["C", 0.4966, 0.3303, 0.0136], ["C", 0.6643, 0.6639, 0.0119], ["C", 0.8328, 0.0015, 0.0137], ["C", 0.6611, 0.1653, 0.015], ["C", 0.8329, 0.4997, 0.0141], ["C", 0.9984, 0.8346, 0.013], ["C", 0.996, 0.3312, 0.0133], ["Si", 0.1667, 0.6658, 0.0561], ["Si", 0.3341, 1.0, 0.0561], ["Si", 0.1661, 0.1663, 0.0556], ["Si", 0.3328, 0.4993, 0.0555], ["Si", 0.5002, 0.8337, 0.0554], ["Si", 0.4989, 0.3326, 0.0558], ["Si", 0.6661, 0.6659, 0.0552], ["Si", 0.8335, 0.0004, 0.0557], ["Si", 0.6651, 0.1659, 0.0564], ["Si", 0.8334, 0.5001, 0.0561], ["Si", 0.9993, 0.8339, 0.0556], ["Si", 0.9994, 0.333, 0.0557], ["C", 0.1667, 0.5, 0.0699], ["C", 0.3333, 0.8333, 0.0699], ["C", 0.1667, 1.0, 0.0699], ["C", 0.3333, 0.3333, 0.0699], ["C", 0.5, 0.6667, 0.0699], ["C", 0.5, 0.1667, 0.0699], ["C", 0.6667, 0.5, 0.0699], ["C", 0.8333, 0.8333, 0.0699], ["C", 0.6667, 1.0, 0.0699], ["C", 0.8333, 0.3333, 0.0699], ["C", 0.0, 0.6667, 0.0699], ["C", 0.0, 0.1667, 0.0699], ["Si", 0.1667, 0.5, 0.1121], ["Si", 0.3333, 0.8333, 0.1121], ["Si", 0.1667, 1.0, 0.1121], ["Si", 0.3333, 0.3333, 0.1121], ["Si", 0.5, 0.6667, 0.1121], ["Si", 0.5, 0.1667, 0.1121], ["Si", 0.6667, 0.5, 0.1121], ["Si", 0.8333, 0.8333, 0.1121], ["Si", 0.6667, 1.0, 0.1121], ["Si", 0.8333, 0.3333, 0.1121], ["Si", 0.0, 0.6667, 0.1121], ["Si", 0.0, 0.1667, 0.1121], ["C", 0.1667, 0.6667, 0.1261], ["C", 0.3333, 0.0, 0.1261], ["C", 0.1667, 0.1667, 0.1261], ["C", 0.3333, 0.5, 0.1261], ["C", 0.5, 0.8333, 0.1261], ["C", 0.5, 0.3333, 0.1261], ["C", 0.6667, 0.6667, 0.1261], ["C", 0.8333, 0.0, 0.1261], ["C", 0.6667, 0.1667, 0.1261], ["C", 0.8333, 0.5, 0.1261], ["C", 0.0, 0.8333, 0.1261], ["C", 0.0, 0.3333, 0.1261], ["Si", 0.1667, 0.6667, 0.1682], ["Si", 0.3333, 0.0, 0.1682], ["Si", 0.1667, 0.1667, 0.1682], ["Si", 0.3333, 0.5, 0.1682], ["Si", 0.5, 0.8333, 0.1682], ["Si", 0.5, 0.3333, 0.1682], ["Si", 0.6667, 0.6667, 0.1682], ["Si", 0.8333, 0.0, 0.1682], ["Si", 0.6667, 0.1667, 0.1682], ["Si", 0.8333, 0.5, 0.1682], ["Si", 0.0, 0.8333, 0.1682], ["Si", 0.0, 0.3333, 0.1682], ["C", 1.0, 0.5, 0.182], ["C", 0.1667, 0.8333, 0.182], ["C", 0.0, 0.0, 0.182], ["C", 0.1667, 0.3333, 0.182], ["C", 0.3333, 0.6667, 0.182], ["C", 0.3333, 0.1667, 0.182], ["C", 0.5, 0.5, 0.182], ["C", 0.6667, 0.8333, 0.182], ["C", 0.5, 1.0, 0.182], ["C", 0.6667, 0.3333, 0.182], ["C", 0.8333, 0.6667, 0.182], ["C", 0.8333, 0.1667, 0.182], ["Si", 1.0, 0.5, 0.2242], ["Si", 0.1667, 0.8333, 0.2242], ["Si", 0.0, 0.0, 0.2242], ["Si", 0.1667, 0.3333, 0.2242], ["Si", 0.3333, 0.6667, 0.2242], ["Si", 0.3333, 0.1667, 0.2242], ["Si", 0.5, 0.5, 0.2242], ["Si", 0.6667, 0.8333, 0.2242], ["Si", 0.5, 1.0, 0.2242], ["Si", 0.6667, 0.3333, 0.2242], ["Si", 0.8333, 0.6667, 0.2242], ["Si", 0.8333, 0.1667, 0.2242], ["C", 0.1667, 0.6667, 0.2382], ["C", 0.3333, 0.0, 0.2382], ["C", 0.1667, 0.1667, 0.2382], ["C", 0.3333, 0.5, 0.2382], ["C", 0.5, 0.8333, 0.2382], ["C", 0.5, 0.3333, 0.2382], ["C", 0.6667, 0.6667, 0.2382], ["C", 0.8333, 0.0, 0.2382], ["C", 0.6667, 0.1667, 0.2382], ["C", 0.8333, 0.5, 0.2382], ["C", 0.0, 0.8333, 0.2382], ["C", 0.0, 0.3333, 0.2382], ["H", 0.1667, 0.6667, 0.2621], ["H", 0.3333, 0.0, 0.2621], ["H", 0.1667, 0.1667, 0.2621], ["H", 0.3333, 0.5, 0.2621], ["H", 0.5, 0.8333, 0.2621], ["H", 0.5, 0.3333, 0.2621], ["H", 0.6667, 0.6667, 0.2621], ["H", 0.8333, 0.0, 0.2621], ["H", 0.6667, 0.1667, 0.2621], ["H", 0.8333, 0.5, 0.2621], ["H", 0.0, 0.8333, 0.2621], ["H", 0.0, 0.3333, 0.2621], ["O", 0.6435, 0.6838, 0.9151], ["O", 0.1467, 0.8621, 0.7117], ["O", 0.8346, 0.1596, 0.6486], ["Dy", 0.6379, 0.6328, 0.8678], ["O", 0.5071, 0.1521, 0.7972], ["O", 0.9578, 0.4215, 0.8621], ["O", 0.6694, 0.3323, 0.9646], ["Dy", 0.3202, 0.9639, 0.6791], ["O", 0.319, 0.3833, 0.7772], ["O", 0.8751, 0.7954, 0.8757], ["O", 0.3946, 0.8502, 0.901], ["O", 0.5791, 0.6858, 0.7653], ["Dy", 0.0495, 0.022, 0.8653], ["O", 0.4268, 0.929, 0.8369], ["O", 0.1674, 0.827, 0.9653], ["O", 0.7444, 0.2269, 0.7293], ["O", 0.8082, 0.6551, 0.6451], ["O", 0.3692, 0.6833, 0.6449], ["O", 0.514, 0.5004, 0.647], ["Dy", 0.0454, 0.5025, 0.8107], ["O", 0.9923, 0.0128, 0.9613], ["Dy", 0.2967, 0.2905, 0.9324], ["Dy", 0.6535, 0.3875, 0.8086], ["O", 0.5014, 0.9832, 0.6472], ["O", 0.9989, 0.5151, 0.6488], ["Dy", 0.2175, 0.7287, 0.739], ["Al", 0.2245, 0.469, 0.7627], ["O", 0.7858, 0.2466, 0.9118], ["O", 0.873, 0.5776, 0.819], ["Al", 0.3662, 0.7912, 0.8634], ["Al", 0.6752, 0.6493, 0.6727], ["O", 0.6979, 0.9687, 0.7853], ["Dy", 0.8825, 0.1635, 0.7644], ["O", 0.3364, 0.6658, 0.963], ["Al", 0.503, 0.3401, 0.6724], ["O", 0.8495, 0.6615, 0.9616], ["Dy", 0.8619, 0.9875, 0.682], ["O", 0.8404, 0.7803, 0.6937], ["Al", 0.6525, 0.1848, 0.942], ["O", 0.5397, 0.6782, 0.6941], ["O", 0.0877, 0.1117, 0.701], ["Dy", 0.1875, 0.468, 0.8707], ["Dy", 0.474, 0.1502, 0.7478], ["O", 0.5082, 0.0113, 0.9608], ["Dy", 0.844, 0.4362, 0.7469], ["O", 0.8119, 0.3027, 0.7958], ["Dy", 0.2981, 0.5244, 0.6807], ["O", 0.4231, 0.6559, 0.8617], ["O", 0.0038, 0.5692, 0.7164], ["Dy", 0.5077, 0.5014, 0.7325], ["O", 0.5172, 0.4415, 0.8356], ["O", 0.7943, 0.1644, 0.9648], ["O", 0.0387, 0.4059, 0.7629], ["Al", 0.2032, 0.2497, 0.8055], ["O", 0.1773, 0.3341, 0.6477], ["O", 0.2504, 0.0617, 0.7638], ["O", 0.0025, 0.5127, 0.9631], ["Dy", 0.6967, 0.1951, 0.6803], ["Dy", 0.2762, 0.9704, 0.806], ["Al", 0.7246, 0.8155, 0.7886], ["O", 0.6431, 0.489, 0.6951], ["O", 0.2557, 0.1558, 0.8314], ["Dy", 0.5029, 0.7665, 0.9324], ["O", 0.3633, 0.7901, 0.6952], ["O", 0.6456, 0.9748, 0.6918], ["O", 0.0981, 0.7359, 0.7814], ["O", 0.2339, 0.0811, 0.8955], ["Dy", 0.641, 0.4694, 0.9303], ["O", 0.0324, 0.1367, 0.7912], ["Dy", 0.9818, 0.6667, 0.8688], ["O", 0.3326, 0.1771, 0.6482], ["Dy", 0.0419, 0.9615, 0.7393], ["O", 0.3184, 0.1421, 0.9634], ["O", 0.7631, 0.4934, 0.8876], ["O", 0.0327, 0.0342, 0.6465], ["Dy", 0.9568, 0.2015, 0.9309], ["Al", 0.1905, 0.196, 0.669], ["Dy", 0.9783, 0.6806, 0.6785], ["O", 0.0463, 0.7481, 0.9143], ["O", 0.9056, 0.0292, 0.9005], ["Al", 0.7846, 0.3392, 0.8794], ["O", 0.1841, 0.6704, 0.8529], ["Al", 0.5141, 0.829, 0.6684], ["O", 0.1461, 0.3059, 0.9014], ["Dy", 0.867, 0.8432, 0.9264], ["O", 0.4305, 0.9289, 0.751], ["O", 0.5192, 0.1988, 0.9166], ["Dy", 0.4382, 0.242, 0.8692], ["Dy", 0.4344, 0.5833, 0.8118], ["O", 0.3011, 0.5467, 0.7292], ["O", 0.621, 0.4036, 0.7595], ["O", 0.0677, 0.8617, 0.8326], ["Dy", 0.3141, 0.978, 0.9282], ["O", 0.6367, 0.3186, 0.6474], ["O", 0.6468, 0.2485, 0.8523], ["Dy", 0.5838, 0.8643, 0.7349], ["O", 0.4614, 0.4137, 0.8976], ["O", 0.3506, 0.3465, 0.6921], ["Al", 0.9657, 0.7503, 0.8025], ["O", 0.8832, 0.8143, 0.7785], ["O", 0.8372, 0.9894, 0.7331], ["Al", 0.021, 0.6721, 0.9491], ["O", 0.4862, 0.1813, 0.6966], ["O", 0.1894, 0.3893, 0.8273], ["O", 0.6831, 0.8457, 0.9625], ["O", 0.2722, 0.616, 0.787], ["O", 0.157, 0.8316, 0.6468], ["O", 0.6627, 0.7462, 0.8239], ["Dy", 0.6367, 0.0827, 0.8196], ["O", 0.1519, 0.3212, 0.963], ["O", 0.4805, 0.4723, 0.962], ["O", 0.6657, 0.823, 0.6467]]}, "definitions": "The barrier for holes is the channel's valence edge less the insulator's, and that for electrons is the insulator's conduction edge less the channel's. By our own rule, the glass's valence edge passes over one filled level for every 20 anions, which in oxides usually puts it 0.2 to 0.7 eV under the highest, and with nitrogen can put it further. Its conduction edge passes over up to as many empty levels that are spread over fewer than ten atoms.", "run_times": ["r²SCAN and HSE06 on the channel's crystal in our DFT code (8 atoms): 8 s on 16 vCPUs (Intel Xeon).", "melt, quench and vibrations of the glass with PET-MAD, 6 runs (100 atoms): 2,122 to 2,897 s each on 4 vCPUs (AMD EPYC).", "r²SCAN relaxation of the glass in our DFT code, 6 runs (100 atoms): 100 to 454 s each on 16 vCPUs (AMD EPYC, Intel Xeon).", "levels of the glass in our DFT code, once with HSE06 and twice with dielectric-dependent PBE0, 6 runs (100 atoms): 165 to 415 s each on 16 vCPUs (AMD EPYC, Intel Xeon).", "melt and quench of the insulator on the channel with PET-MAD, 10 runs (280 atoms): 1,299 to 1,603 s each on 16 vCPUs (AMD EPYC).", "r²SCAN relaxation of the stack in our DFT code, 10 runs (376 atoms): 201 to 516 s each on 16 vCPUs (AMD EPYC, Intel Xeon)."]}